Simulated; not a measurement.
{"formula": "Rb2NbSe2S", "space_group": "C2/m", "property": "effective masses", "method": {"name": "r²SCAN+rVV10 without spin–orbit coupling or phonons, as the bare bands' conductivity masses, averaged over each edge's carriers at 300 K", "program": "The DFT code and BoltzTraP2 26.3.1", "known_error": "In our tests against HSE06 with spin–orbit coupling, r²SCAN's mean masses were 8% off for the electrons of 12 semiconductors and 13% off for the holes of nine, which were mostly too light."}, "notes": ["A carrier's mass is the harmonic mean over directions.", "The distance to the next band is the least at one k-point, among the states within 0.1 eV of the edge.", "Values are capped at 50 mₑ. A heavier mass is only rough, and the interpolation's noise can make it far too light.", "Coordinates of k are in the reciprocal axes of the conventional cell."], "caution": "The crystal's structure or ground state is in some doubt; see the notes after the results.", "values": {"electron_mass_mₑ": 1.7, "electron_masses_by_direction_mₑ": {"at 14° from [101]": 0.99, "along b": 2.5, "at 9° from [10−1]": 2.6}, "electron_density_of_states_mass_mₑ": 1.7, "effective_density_of_conduction_states_at_300_K_per_cm3": 5.7e+19, "conduction_bottom_at": "Γ", "distance_to_the_next_conduction_band_eV": 0.43, "hole_mass_mₑ": 2.8, "hole_masses_by_direction_mₑ": {"along b": 1.0, "along c": 11, "normal to the bc plane": "over 50"}, "hole_density_of_states_mass_mₑ": 6.1, "effective_density_of_valence_states_at_300_K_per_cm3": 3.8e+20, "valence_top_at": "zone-boundary point k = (0.5, 0.5, −0.5)", "distance_to_the_next_valence_band_eV": 1.33}, "structure": {"cell": {"a": 14.048, "b": 7.182, "c": 10.07, "beta": 126.86}, "sites": [["Rb", "4i", 0.0831, 0, 0.3522], ["Rb", "4i", 0.2908, 0, 0.1807], ["Nb", "4i", 0.3921, 0, 0.8324], ["Se", "4i", 0.1976, 0, 0.771], ["Se", "4i", 0.3946, 0, 0.5957], ["S", "4g", 0, 0.2384, 0]], "relaxed_in": "r²SCAN+rVV10", "starting_structure": "a calculated one from the Open Quantum Materials Database"}, "ground_state": {"method": "r²SCAN+rVV10", "program": "dft", "energy_above_hull_meV_per_atom": 34, "magnetic_order": "none"}, "notes_on_the_results": {"notes": ["Holes, whose edge lies at the zone-boundary point k = (0.5, 0.5, −0.5): 1.02 mₑ along b, 11.4 along c and 110 normal to the bc plane, with a harmonic mean of 2.77. Their density-of-states mass, with all bands and valleys, is 6.15 mₑ. At the edge's own wavevector, the next band lies 1.47 eV lower. Among the states within 0.1 eV of the edge, that vertical distance falls to about 1.33 eV.", "The remaining notes are on the crystal's structure and ground state.", "At its size, the gap in r²SCAN+rVV10 is typically 20 to 40% too narrow, by our tests, and can be under half the real one."]}, "run_times": {"this_property": ["r²SCAN+rVV10 single point with band energies, 5 runs (12 atoms, 30 k-points): from 20 s (bands at 44 k-points) to 34 s (bands at 152 k-points) on 16 vCPUs (Intel Xeon), summing to 2.4 min.", "BoltzTraP2, band interpolation and Boltzmann transport (12 atoms, 3 bands, 429 irreducible k-points): 4 s on 4 vCPUs (AMD EPYC).", "Together these used 38 vCPU-minutes."]}}